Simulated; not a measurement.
{"material": "amorphous Hf₇₇Si₉Zr₉Ta₅ oxide", "nominal_atomic_percent": {"Hf": 25.45, "O": 66.94, "Si": 2.98, "Ta": 1.65, "Zr": 2.98}, "how_its_cells_were_made": "The learned potential PET-MAD-S 1.6 cooled 6 melts of about 101 atoms (starting temperature 4200 to 4500 K) at 92 to 99 K/ps, with its pressure corrected to DFT's, to 45% of their starting temperature, and then to 300 K in a few ps. VASP, in r²SCAN+rVV10 without spin, then relaxed each glass's atoms and volume at 0 K. Springs kept the hot anions from pairing. So fast a quench leaves more disorder than a real glass has, and the composition may really crystallise or unmix.", "cell": "Number 1 of 6. One cell's values scatter about the glass's.", "atoms_in_the_cell": {"Hf": 25, "O": 67, "Si": 3, "Ta": 2, "Zr": 3}, "structure": {"method": "A learned potential's quench, last relaxed in r²SCAN+rVV10 by our DFT code.", "cubic_cell_side_angstrom": 10.815, "positions_angstrom": {"Hf": [[9.74, 7.06, 9.07], [9.24, 0.37, 7.17], [1.65, 6.85, 4.17], [4.52, 5.75, 5.44], [4.16, 8.05, 1.48], [6.36, 9.0, 5.93], [4.83, 0.98, 1.76], [8.11, 1.02, 3.96], [10.41, 7.55, 1.36], [4.75, 1.5, 5.2], [2.05, 2.17, 3.21], [7.48, 4.09, 4.55], [2.08, 3.19, 6.15], [6.43, 3.44, 10.76], [4.45, 4.39, 2.44], [3.11, 9.85, 4.58], [0.67, 9.14, 7.19], [4.6, 5.88, 9.75], [9.8, 3.33, 1.56], [6.19, 0.34, 8.4], [8.22, 0.72, 0.06], [7.1, 9.34, 2.16], [2.05, 5.82, 7.89], [7.59, 6.15, 1.46], [9.11, 7.22, 4.47]], "O": [[6.3, 1.31, 10.31], [8.71, 4.06, 6.11], [4.55, 10.37, 5.95], [0.66, 7.19, 7.82], [10.73, 6.25, 4.93], [2.44, 9.8, 8.13], [2.65, 5.08, 9.69], [1.09, 3.99, 7.76], [6.33, 4.86, 6.3], [3.03, 9.02, 0.08], [2.44, 1.88, 7.83], [2.81, 0.84, 1.64], [7.26, 10.69, 6.69], [1.81, 0.91, 9.97], [4.09, 3.45, 6.01], [0.36, 1.9, 2.13], [8.15, 0.42, 8.91], [10.22, 1.14, 10.64], [9.59, 5.28, 1.62], [2.41, 5.53, 5.94], [4.8, 2.88, 0.98], [4.19, 0.2, 9.22], [3.85, 5.95, 0.94], [2.66, 1.34, 5.16], [5.58, 4.75, 4.05], [8.03, 5.77, 3.68], [6.51, 5.5, 10.43], [9.25, 5.27, 8.42], [6.58, 2.18, 4.7], [3.11, 8.44, 3.16], [5.23, 9.8, 1.36], [5.16, 7.77, 10.31], [8.68, 2.89, 3.23], [3.38, 5.79, 3.69], [4.92, 3.78, 9.37], [2.38, 3.84, 1.98], [6.1, 7.48, 2.03], [4.16, 2.54, 3.37], [7.27, 3.52, 8.38], [0.43, 3.65, 10.71], [5.69, 9.19, 8.15], [7.91, 7.75, 5.93], [9.69, 8.91, 8.13], [8.33, 2.85, 0.37], [0.27, 9.29, 0.86], [1.21, 6.52, 2.15], [0.42, 6.66, 10.44], [9.6, 2.53, 8.06], [4.34, 5.41, 7.64], [8.61, 7.84, 2.47], [3.31, 7.36, 8.57], [7.05, 0.75, 2.06], [1.16, 3.39, 4.49], [5.44, 1.81, 7.25], [4.55, 0.14, 3.59], [7.09, 9.83, 4.17], [0.02, 8.34, 3.5], [4.93, 7.66, 5.45], [0.32, 0.34, 7.78], [1.91, 8.49, 5.58], [1.31, 10.64, 3.67], [9.24, 1.34, 5.5], [9.53, 10.6, 3.1], [6.54, 4.42, 1.8], [8.12, 9.68, 0.54], [8.75, 7.15, 10.81], [10.28, 9.72, 5.58]], "Si": [[10.7, 9.91, 3.98], [8.74, 3.91, 7.7], [2.69, 0.53, 8.67]], "Ta": [[5.48, 3.73, 7.54], [4.04, 8.91, 9.27]], "Zr": [[0.96, 0.28, 0.93], [1.67, 5.18, 0.62], [0.51, 2.37, 9.11]]}}, "density": {"method": "The volume that VASP's r²SCAN+rVV10 gave after the learned potential's quench.", "known_error": "It was 4% from the measured density (root mean square) in 45 oxide glasses and dense films.", "g_per_cm3": 8.21}, "thermal_conductivity": {"method": "Calculated by the harmonic theory of Allen and Feldman, in r²SCAN+rVV10 without spin, by our plane-wave PAW DFT code. That relaxed the cell's atoms again at its volume, to 0.003 eV/Å, and found its force constants by perturbation theory, at 500 eV and Γ. They were interpolated to 4×4×4 wavevectors, with the long-ranged forces of the Born charges. A mode's diffusivity sums its couplings to the others by the heat flux, and we gave that sum's delta function a Gaussian's standard deviation of 1.2 meV, which is four spacings of the lower half of the modes. The modes have Bose–Einstein statistics, and the structure is frozen at every temperature. Anharmonicity, the long free paths of sound waves, any electrons' heat and a film's interfaces are left out.", "known_error": "It usually reads low, and it failed its check on films. For about 55 bulk oxide glasses at room temperature, it gave a median 0.8 of the measured value, and 0.65 to 1.1 for eight in ten. About a quarter of those were measured as diffusivities, which we multiplied by our own heat capacities. For 19 oxide and nitride films the median was 0.8 too, but that range was 0.5 to 1.6, and it predicted the changes between one laboratory's films no better than assuming none. In–Zn and In–Ga–Zn oxides read 0.45 to 0.75, and no oxide of Hf or Zr could be checked. Other temperatures are nearly unchecked, and the cold values can be much lower still, as Si₃N₄'s was at 100 K.", "at_300_k_w_per_m_k": 0.749, "along_x_y_and_z_at_300_k_w_per_m_k": [0.74, 0.767, 0.74], "by_temperature_w_per_m_k": {"100 K": 0.372, "150 K": 0.511, "200 K": 0.616, "250 K": 0.693, "300 K": 0.749, "400 K": 0.82, "500 K": 0.86, "600 K": 0.885}}, "dielectric_response": {"method": "Perturbation theory in r²SCAN+rVV10 by our DFT code, on a shifted 2×2×2 mesh, with the ions' part from the harmonic modes at Γ. One soft mode can dominate that part in a cell.", "known_error": "These weren't themselves checked against measurements. In 356 oxide cells both constants were a median 2% above those of a method in VASP, whose static constant erred by about 25% against measured oxides. That one was 1.6 to 1.8 times too high for five of nine films with much La or Zr, and only 0.4 to 0.6 of the four highest measured constants, those of Nb₂O₅, SrTa₂O₆, LaLuO₃ and a bismuth borate.", "electronic_dielectric_constant": 4.14, "static_dielectric_constant": 16.4, "mean_born_charges_e": {"Hf": 4.9, "O": -2.39, "Si": 3.7, "Ta": 5.49, "Zr": 5.25}}, "run_times": ["r²SCAN+rVV10 relaxation, perturbation theory with a field and Allen–Feldman sums in our DFT code (100 atoms): 887 s on 16 vCPUs (AMD EPYC)."]}